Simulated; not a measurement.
{"formula": "MnIrAsO6", "space_group": "P-31c", "property": "Mössbauer parameters", "of": {"nucleus": "193Ir"}, "method": {"name": "r²SCAN", "program": "dft", "known_error": "These runs use the DFT code's usual PAW data, as the ground state did."}, "notes": ["The hyperfine field rests on the calculated magnetic order, leaves out its orbital and dipolar parts, which can be as large, and isn't given as a value. It has hardly been tested at this nucleus, and may be several times off.", "Spin–orbit coupling is left out, which can move the gradients at and beside Ir. In our tests it moved some heavy elements' by next to nothing, and Bi's in Bi₂Se₃ by over half.", "The gradients are those of the magnetic state, whose order, uneven filling of the orbitals or slight distortion can give a site a gradient or an asymmetry that the structure's symmetry forbids.", "The gradient at Ir depends on how its open d shell is filled, which spin–orbit coupling, left out here, can change. In our tests on four salts of Fe with nearly degenerate d orbitals, the splittings were mostly 1.6 to 3 times too large.", "The remaining notes are on the crystal's structure and ground state.", "The magnetic orders were compared without spin–orbit coupling, which is strong on Ir, and can change which is lowest.", "r²SCAN+U can choose the wrong magnetic order, or give one to a crystal that really has none."], "caution": "The crystal's structure or ground state is in some doubt; see the notes after the results.", "structure": {"cell": {"a": 4.996, "c": 8.939}, "sites": [["Mn", "2b", 0, 0, 0], ["Ir", "2c", "1/3", "2/3", 0.25], ["As", "2d", "2/3", "1/3", 0.25], ["O", "12i", 0.0168, 0.3658, 0.636]], "relaxed_in": "r²SCAN+U (U = 1.7 eV on Mn)", "starting_structure": "a calculated one from the Alexandria database"}, "values": {"sites": {"Ir": {"isomer_shift_mm_per_s": -0.33, "quadrupole_splitting_mm_per_s": 0.29, "Vzz_1e21_V_per_m2": 1.86, "asymmetry": 0, "Vzz_axis": "along c", "contact_hyperfine_field_T": null}}}, "ground_state": {"method": "r²SCAN+U", "program": "dft", "energy_above_hull_meV_per_atom": 78, "magnetic_order": "ferrimagnetic"}, "notes_on_the_results": {"notes": ["The parameters are for atoms at rest. Velocities are for the γ ray of 73 keV. They are calculated without the U, on the structure and in the magnetic order that r²SCAN+U gave. The splitting has the sign of eQVzz, for the ground level's tabulated quadrupole moment Q of +751 mb (Stone, IAEA, INDC(NDS)-0833, 2021).", "At Ir the calculation gives a contact hyperfine field of +50.7 T, counted as positive along the crystal's net spin moment.", "By Löwdin's projections in the DFT code, Ir's d orbitals hold 6.85 electrons, and dxy + dx²−y² − (dxz + dyz)/2 − dz² is −0.15, with z along the axis of Vzz. These counts move charge from anions to cations, so they compare only between sites with like neighbours, and to about 0.03 electron. A positive imbalance makes Vzz more positive, but uneven p orbitals, which aren't counted, often outweigh it.", "The isomer shift is against Ir metal, from the density at the nucleus by a straight line that is fitted to the measured shifts of 7 sites. So few sites make the known error itself unsure, and five of them are complex ions, which we calculated in salts of our own choice.", "The remaining notes are on the crystal's structure and ground state.", "The electrons with a U may settle in several states, and this is the lowest that a search found in this cell.", "The crystal comes out as a metal with its U, which suits insulators: a U favours moments, and an order of charges or orbitals that would open a gap can be missed.", "We don't give the band gap with spin–orbit coupling, which is in doubt."]}, "run_times": {"this_property": ["r²SCAN single point with electric field gradients (18 atoms, 1,183 k-points, spin-polarised): 1.7 min on 16 vCPUs (Intel Xeon).", "r²SCAN single point with electric field gradients on a coarser k-mesh as a check (18 atoms, 600 k-points, spin-polarised): 2.6 min on 4 vCPUs (Intel Xeon).", "r²SCAN single point (18 atoms, 75 k-points, spin-polarised): 25 s on 4 vCPUs (AMD EPYC).", "r²SCAN single point, 2 runs (18 atoms, 600 k-points, spin-polarised): 37 to 45 s each on 16 vCPUs (AMD EPYC).", "Together these used 62 vCPU-minutes."]}}